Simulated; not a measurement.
{"formula": "CClF3", "space_group": "Cmc2_1", "property": "Bader charges", "method": {"name": "r²SCAN+rVV10, with Bader's analysis of the density", "program": "our DFT code", "known_error": "In our tests on over 100 crystals, our DFT code's and VASP's mean charges of an element differed by 0.01 e in the median, and by about 0.3 e at most, in perchlorates, where our DFT code's match a calculation with all the electrons."}, "notes": ["A Bader charge is not an oxidation state: in a salt it's usually smaller, and in an alloy it also counts how the atoms share the space.", "Our own script averages the atoms' charges, and gives any maximum of the density on a bond between two like atoms of a non-metal or metalloid to those atoms.", "The remaining notes are on the crystal's structure and ground state.", "In a crystal of molecules, the gap in r²SCAN+rVV10 was typically 35 to 45% narrower than by G₀W₀ in our tests."], "structure": {"cell": {"a": 7.024, "b": 9.472, "c": 4.571}, "sites": [["C", "4a", 0, 0.184, 0], ["Cl", "4a", 0, 0.3636, 0.0986], ["F", "4a", 0, 0.1705, 0.7107], ["F", "8b", 0.1535, 0.1201, 0.1064]], "relaxed_in": "r²SCAN+rVV10", "starting_structure": "a calculated one from the Materials Project"}, "values": {"mean_charges_e": {"C": 2.13, "Cl": -0.13, "F": -0.67}, "mean_basin_volumes_Å3": {"C": 2.7, "Cl": 28.8, "F": 14.8}}, "ground_state": {"method": "r²SCAN+rVV10", "program": "our DFT code", "energy_above_hull_meV_per_atom": 19, "magnetic_order": "none"}, "run_times": {"this_property": ["Our DFT code, r²SCAN+rVV10 single point with Bader charges (10 atoms, 240 k-points): 18 s on 4 vCPUs (AMD EPYC)."]}}